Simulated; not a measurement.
{"formula": "SrAl2H2", "space_group": "P-3m1", "property": "surface energy and work function", "of": {"face": "(1 0 -1 1)", "termination": "H, with Al at 1.08 Å beneath it as cut"}, "method": {"name": "r²SCAN on a slab", "program": "dft", "known_error": "In our r²SCAN tests, work functions were 0.2 eV too low on average and up to 0.7 (37 faces of 16 crystals), and five elements' mean surface energies within 21% of measurement; compounds' are untested."}, "notes": ["The surface stress is rough: in our test on one face of a metal, it went from 0.8 to 1.9 N/m with the mesh and the thickness.", "The cut isn't flat, but goes round some atoms.", "The cut breaks 14.3 Sr–Al (3.41 Å), 14.3 Sr–H (2.66 Å) and 3.6 Al–Al (2.64 Å) bonds per nm², for the two new faces together.", "The slab is bare and stoichiometric. A learned potential (PET-OMat) chose its cut and starting positions, from which r²SCAN relaxed it. A reconstruction may have been missed, and no other thickness was tried."], "structure": {"cell": {"a": 4.52, "c": 4.77}, "sites": [["Sr", "1a", 0, 0, 0], ["Al", "2d", "1/3", "2/3", 0.4592], ["H", "2d", "1/3", "2/3", 0.1031]], "relaxed_in": "r²SCAN", "starting_structure": "a measured one, of the deuterated compound, from the Crystallography Open Database", "slab": {"atoms": 25, "thickness_A": 15.1, "surface_cell": {"a": 4.52, "b": 6.57, "gamma": 69.9}}}, "values": {"surface_energy_J_per_m2": 0.92, "work_function_eV": 3.82, "tensile_surface_stress_averaged_over_directions_N_per_m": 0.0, "outer_atoms_move_out_from_slab_middle_A": {"H": -0.17}}, "ground_state": {"method": "r²SCAN", "program": "dft", "energy_above_hull_meV_per_atom": 29, "magnetic_order": "none"}, "notes_on_the_results": {"notes": ["Another cut of this face gives 0.85 J/m², as the mean of its two sides."]}, "run_times": {"this_property": ["The learned potential PET-OMat, first guess at the structure, which DFT may not use (5 atoms): 9 s on 4 vCPUs (AMD EPYC).", "The learned potential PET-OMat, screening and relaxations of candidate slabs, 3 runs (at most 112 atoms): from 36 s (1 face) to 3.0 min (14 faces) on 16 vCPUs (AMD EPYC), summing to 4.5 min.", "r²SCAN relaxation in a fixed cell, 4 runs (cell with vacuum): from 18 s (30 atoms, 40 k-points, 5 steps) to 26 s (25 atoms, 64 k-points, 6 steps) on 16 vCPUs (AMD EPYC), summing to 82 s.", "r²SCAN single point, 5 runs: from 13 s (10 atoms, 1,176 k-points) to 27 s (25 atoms, 144 k-points, cell with vacuum) on 16 vCPUs (AMD EPYC), summing to 1.8 min.", "r²SCAN single point, 2 runs (5 atoms, 3,168 k-points): 48 s each on 4 vCPUs (Intel Xeon).", "Together these used 2.2 vCPU-hours.", "These runs were for 4 cuts of its faces together."]}}